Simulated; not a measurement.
{"formula": "Ta3NbAu", "space_group": "P-1", "property": "electric field gradients and quadrupole couplings", "method": {"name": "r²SCAN", "program": "dft", "known_error": "These runs use's own PAW data, which differ from the ground state's."}, "notes": ["The gradients are for atoms at rest. Vzz is the tensor's principal value of largest size. A coupling is the size of eQVzz/h, for the isotope's tabulated quadrupole moment Q (Stone, IAEA, INDC(NDS)-0833, 2021). A site's number counts its element's sites in the structure's order.", "Spin–orbit coupling is left out, which can move the gradients at and beside Ta and Au. In our tests it moved some heavy elements' by next to nothing, and Bi's in Bi₂Se₃ by over half."], "caution": "Some of these results are doubtful; see the notes after them.", "structure": {"cell": {"a": 5.414, "b": 5.59, "c": 7.193, "alpha": 67.27, "beta": 76.81, "gamma": 62.57}, "sites": [["Ta", "2i", 0.0404, 0.2488, 0.4055], ["Ta", "2i", 0.1439, 0.7431, 0.1983], ["Ta", "2i", 0.2426, 0.2555, 0.0134], ["Nb", "2i", 0.3499, 0.754, 0.8004], ["Au", "2i", 0.452, 0.2511, 0.614]], "relaxed_in": "r²SCAN", "starting_structure": "a calculated one from the Alexandria database"}, "values": {"sites": {"Ta1": {"Vzz_1e21_V_per_m2": 14.3, "asymmetry": 0.09, "isotope": "181Ta", "quadrupole_coupling_size_MHz": 1095, "highest_NQR_line_MHz": 234}, "Ta2": {"Vzz_1e21_V_per_m2": -14.6, "asymmetry": 0.23, "isotope": "181Ta", "quadrupole_coupling_size_MHz": 1116, "highest_NQR_line_MHz": 238}, "Ta3": {"Vzz_1e21_V_per_m2": 12.6, "asymmetry": 0.13, "isotope": "181Ta", "quadrupole_coupling_size_MHz": 969, "highest_NQR_line_MHz": 207}, "Nb": {"Vzz_1e21_V_per_m2": 6.15, "asymmetry": 0.82, "isotope": "93Nb", "quadrupole_coupling_size_MHz": 47.6, "highest_NQR_line_MHz": 7.48}, "Au": {"Vzz_1e21_V_per_m2": -9.39, "asymmetry": 0.36, "Vzz_axis": "at 20° to its shortest bond (to Ta)", "isotope": "197Au", "quadrupole_coupling_size_MHz": 124, "highest_NQR_line_MHz": 63.4}}}, "ground_state": {"method": "r²SCAN", "program": "dft", "energy_above_hull_meV_per_atom": 88, "magnetic_order": "none"}, "notes_on_the_results": {"notes": ["By Löwdin's projections in the DFT code, Au's d orbitals hold 9.44 electrons, and dxy + dx²−y² − (dxz + dyz)/2 − dz² is +0.04, with z along the axis of Vzz. These counts move charge from anions to cations, so they compare only between sites with like neighbours, and to about 0.03 electron. A positive imbalance makes Vzz more positive, but uneven p orbitals, which aren't counted, often outweigh it.", "The gradient at Au is less sure than the known error says. Those of linear gold(I) were 11 to 38% too small, and those of square-planar gold(III) up to 1.9 mm/s off, most of all where the measured one is near zero.", "At Ta1, Ta2, Ta3 and Nb, a coarser mesh of k-points may change the gradient by up to a quarter, or by 0.04 × 10²¹ V/m² where it is small.", "Where the asymmetry is near 1, Vzz's sign and axis say little."]}, "run_times": {"this_property": ["r²SCAN single point with electric field gradients (10 atoms, 2,310 k-points): 3.2 min on 16 vCPUs (Intel Xeon).", "r²SCAN single point with electric field gradients on a coarser k-mesh as a check (10 atoms, 1,056 k-points): 1.9 min on 16 vCPUs (Intel Xeon).", "r²SCAN single point (10 atoms, 567 k-points): 32 s on 16 vCPUs (AMD EPYC).", "Together these used 90 vCPU-minutes."]}}